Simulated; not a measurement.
{"series": "W in place of Si at the grain boundaries of MoSi2 (C11b)", "what_changes": "the boundary", "about": "These values are gathered from the members' own records, and the series may have further members that aren't given here. A pair of members is compared in the methods that have both. The methods disagree on it if two put it in opposite orders, each by more than any stated margin, and it's otherwise too close to tell if one is within that margin. Signs are counted likewise. A percentage is null where the mean size is within the margin. Agreement between methods doesn't show that they're right.", "quantities": [{"quantity": "segregation energy, in eV: the guest's lowest form at the boundary less its lowest in the bulk, so negative where it's bound", "methods_and_checks": [{"for": ["(211) twin boundary", "(114)[1-10] symmetric tilt boundary"], "about": "r²SCAN relaxations, from a learned potential's search, with the other methods as single points on those structures, scaled to their own lattices. They're at 0 K, with one guest in a small periodic cell. A guest is kept to its named sort of site, in the bulk too, though it may prefer another. In our tests on 6 cases in conducting compounds, twice the area moved the lowest segregation energy by 0.03 eV on average (3% of the mean size, and at most 0.05 eV), and the change in the work of separation by 0.02 eV on average (2% of the mean size, and at most 0.03 eV). Harder searches on other potentials found a form over 0.05 eV lower, in the bulk or at the boundary, in 1 of 20 random cases, and on the faces in 1 of 20. The wider cells were of NiAl, RuAl and TiN, the searches were in those, ZrN and TaN, and neither had a silicide or an antisite. The perfect crystal's energy, from which a segregation energy counts, is corrected to a cell of 432 sites, by a method's own change there, or else by that of r²SCAN (or RPBE, for RPBE+D4). In MoSi2 and WSi2 a defect's energy can converge slowly with the cell's size. So a weak binding's sign may differ at a lower coverage. Too few measurements could be compared to pass or fail our segregation energies in conducting compounds. Against the only one, a loosely measured free energy in NiAl, r²SCAN bound the guest too strongly, by 438% of the measured size."}, {"for": ["(112)[1-10] symmetric tilt boundary"], "about": "r²SCAN relaxations, from a learned potential's search, with the other methods as single points on those structures, scaled to their own lattices. They're at 0 K, with one guest in a small periodic cell. A guest is kept to its named sort of site, in the bulk too, though it may prefer another. In our tests on 6 cases in conducting compounds, twice the area moved the lowest segregation energy by 0.03 eV on average (3% of the mean size, and at most 0.05 eV), and the change in the work of separation by 0.02 eV on average (2% of the mean size, and at most 0.03 eV). Harder searches on other potentials found a form over 0.05 eV lower, in the bulk or at the boundary, in 1 of 20 random cases, and on the faces in 1 of 20. The wider cells were of NiAl, RuAl and TiN, the searches were in those, ZrN and TaN, and neither had a silicide or an antisite. In MoSi2 and WSi2 a defect's energy can converge slowly with the cell's size. So a weak binding's sign may differ at a lower coverage. For Si sites at this twin the two cells' errors mostly cancel, so the perfect crystal's usual cell is kept. Too few measurements could be compared to pass or fail our segregation energies in conducting compounds. Against the only one, a loosely measured free energy in NiAl, r²SCAN bound the guest too strongly, by 438% of the measured size."}], "members": [{"member": "(211) twin boundary", "r²SCAN": -2.92, "PBEsol": -2.83, "RPBE": -2.71}, {"member": "(112)[1-10] symmetric tilt boundary", "r²SCAN": -2.52, "PBEsol": -2.52, "RPBE": -2.36}, {"member": "(114)[1-10] symmetric tilt boundary", "r²SCAN": -2.86, "PBEsol": -2.8, "RPBE": -2.71}], "agreement": {"margin": 0.05, "all methods": {"on_each_member's_sign": {"agree": 3, "disagree": 0}, "on_each_pair's_order": {"agree": 2, "disagree": 0, "too_close_to_tell": 1}}, "PBEsol against r²SCAN": {"on_each_member's_sign": {"agree": 3, "disagree": 0}, "on_each_pair's_order": {"agree": 2, "disagree": 0, "too_close_to_tell": 1}, "mean_difference": 0.05, "mean_absolute_difference_as_percent_of_the_mean_size": 1.8, "mean_absolute_difference_in_changes_between_members_as_percent_of_their_mean_size": 22.5}, "RPBE against r²SCAN": {"on_each_member's_sign": {"agree": 3, "disagree": 0}, "on_each_pair's_order": {"agree": 2, "disagree": 0, "too_close_to_tell": 1}, "mean_difference": 0.173, "mean_absolute_difference_as_percent_of_the_mean_size": 6.3, "mean_absolute_difference_in_changes_between_members_as_percent_of_their_mean_size": 15.0}}}, {"quantity": "change in the ideal work of separation, in eV for each guest, when the boundary is parted into two free faces, with the guest in its lowest form on or just under either face", "methods_and_checks": ["r²SCAN relaxations, from a learned potential's search, with the other methods as single points on those structures, scaled to their own lattices. They're at 0 K, with one guest in a small periodic cell. A guest is kept to its named sort of site, in the bulk too, though it may prefer another. In our tests on 6 cases in conducting compounds, twice the area moved the lowest segregation energy by 0.03 eV on average (3% of the mean size, and at most 0.05 eV), and the change in the work of separation by 0.02 eV on average (2% of the mean size, and at most 0.03 eV). Harder searches on other potentials found a form over 0.05 eV lower, in the bulk or at the boundary, in 1 of 20 random cases, and on the faces in 1 of 20. The wider cells were of NiAl, RuAl and TiN, the searches were in those, ZrN and TaN, and neither had a silicide or an antisite. Too few measurements could be compared to pass or fail our changes to cohesion in conducting compounds. r²SCAN had the right sign for 0 of 2 guests that mechanical tests find to strengthen NiAl's boundaries, or for 2 of 2 with the guest left where the cut finds it. No other compound was checked."], "members": [{"member": "(211) twin boundary", "r²SCAN": 0.49, "PBEsol": 0.44, "RPBE": 0.42}, {"member": "(112)[1-10] symmetric tilt boundary", "r²SCAN": 0.08, "PBEsol": 0.17, "RPBE": 0.13}, {"member": "(114)[1-10] symmetric tilt boundary", "note": "Relaxed again without the guest, the host of the form that the cut leaves ends in another form, 0.39 eV below the clean parted cell in r²SCAN. The guest's energies there count from that host. If it takes that form only once the guest has gone, they're too high by as much. In r²SCAN, on the faces, the cell without the guest is magnetic, which may be an artefact. So its faces are metastable, and the value of a guest that disturbs them is unsure by up to about 0.4 eV.", "r²SCAN": 0.52, "PBEsol": 0.59, "RPBE": 0.51}], "agreement": {"margin": 0.05, "all methods": {"on_each_member's_sign": {"agree": 3, "disagree": 0}, "on_each_pair's_order": {"agree": 2, "disagree": 0, "too_close_to_tell": 1}}, "PBEsol against r²SCAN": {"on_each_member's_sign": {"agree": 3, "disagree": 0}, "on_each_pair's_order": {"agree": 2, "disagree": 0, "too_close_to_tell": 1}, "mean_difference": 0.0367, "mean_absolute_difference_as_percent_of_the_mean_size": 19.3, "mean_absolute_difference_in_changes_between_members_as_percent_of_their_mean_size": 31.8}, "RPBE against r²SCAN": {"on_each_member's_sign": {"agree": 3, "disagree": 0}, "on_each_pair's_order": {"agree": 2, "disagree": 0, "too_close_to_tell": 1}, "mean_difference": -0.01, "mean_absolute_difference_as_percent_of_the_mean_size": 11.9, "mean_absolute_difference_in_changes_between_members_as_percent_of_their_mean_size": 27.3}}}]}